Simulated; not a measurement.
{"fragment": "CH3CHCHC(CH3)O", "formula": "C5H8O", "face": "CoSi(100)", "about": "Part of a network of reactions for the thermal atomic layer deposition of CoSi on itself. The slab was cut from the crystal at rev-vdW-DF2's lattice (a = 4.419 Å), and is 7.5 Å thick, with its lowest 50% of atoms held and Co and Si outermost. In rev-vdW-DF2 it had the lowest surface energy, by only 1 to 3%, of 29 endings of 6 low-index faces that aren't polar, each in its smallest cell, at chemical potentials midway between those of the film's equilibria with its two neighbouring solids. In rev-vdW-DF2's tests of this slab with Cl, CO and an adatom, a finer k-mesh than the energies' moved an energy of adsorption by up to 0.008 eV (0.5%), a wider cell (where the site was the same) by 0.005 eV (0.3%), and more held layers by 0.01 eV (0.7%), where the percentages are of those energies' mean size. The clean slab has no moment in rev-vdW-DF2, but r²SCAN+rVV10 has a magnetic state that is 20 meV an atom lower, which isn't used.", "method": "Plane-wave PAW DFT. rev-vdW-DF2 made the structures and vibrations, from starts that learned potentials proposed, and r²SCAN+rVV10, optB88-vdW and RPBE are single points on those structures. optB88-vdW is close kin to rev-vdW-DF2, so their agreement shows little, and RPBE has no dispersion, so it binds large fragments too weakly. A star marks what is adsorbed. Each fragment is alone in its cell on a clean face, where a film that grows is crowded and rough. Energies are electronic, with no zero-point energy unless they say so. The slab is Co48Si48, with its lowest 48 atoms held, in a cell of 1.17 nm² by 25 Å, with a dipole correction. Its k-mesh is 2×2 shifted for structures and 3×3 for energies, which are extrapolated from a Gaussian smearing of 0.2 eV. Each energy had a search for lower electronic states. rev-vdW-DF2's also tested for a magnet, and the other methods have spin only where it found one. Free molecules and solids were relaxed in rev-vdW-DF2 too, in cells and meshes of their own, and each method has one cutoff for them and the slab. Atoms count as bonded within 1.22 times the sum of their covalent radii plus 0.1 Å, and hollows of different stacking aren't told apart. Wavenumbers are with the slab held still, so by the reduced mass the stretch of a bond to one of its atoms is too low, by up to about half where that atom is much the lighter.", "search": "The learned potential PET-MAD relaxed 112 starts, which were made by docking it at random sites. It then tried 96 changes to the lowest. Another learned potential relaxed 144 more starts. DFT relaxed 5 of the proposed structures.", "known_errors": ["Against 9 binding energies of H, O and small molecules on Ru, Rh and Ir, derived from measurements, the mean absolute error was 0.33 eV (29% of the mean size) in rev-vdW-DF2, 0.49 (43%) in r²SCAN+rVV10, 0.33 (29%) in optB88-vdW and 0.29 (25%) in RPBE. In rev-vdW-DF2, all of them were too strong. RPBE's error is mostly that of NH₃ and two alkanes, which it binds too weakly or not at all. In rev-vdW-DF2, 7 differences between them of over 0.2 eV (0.61 on average) were 25% off, and 100% had the right sign. So rev-vdW-DF2 missed our pass mark (0.2 eV and 25%, with differences under 50% off and 85% right in sign). Trends between faces are barely tested. No measured case had a halogen, a precursor or a large ligand, or was on Mo or a compound.", "A random 75 early fragments were searched again, about three times as hard and from another seed. In rev-vdW-DF2 that found a state over 0.1 eV lower (3% of a mean formation energy) in 6 of them, by at most 0.8 eV. The larger ones among them had had about 50 to 65 starts on PET-MAD, where later ones have 112."], "first_starts_that_became_something_else_on_PET-MAD": {"cyclo[C(CH3)(O)CH(CH3)CH]*": 1}, "adsorption_energy_eV": {"reaction": "CH3CHCHC(CH3)O(g) → CH3CHCHC(CH3)O*", "rev-vdW-DF2": -2.2, "r²SCAN+rVV10": -2.44, "optB88-vdW": -2.19, "RPBE": -0.68, "range": "1.76 eV, 94% of their mean size (0.25 eV without RPBE)", "signs": "agree"}, "formation_energy_eV": {"reaction": "5 CH4(g) + H2O(g) → CH3CHCHC(CH3)O* + 7 H2(g)", "rev-vdW-DF2": 3.2, "r²SCAN+rVV10": 3.64, "optB88-vdW": 3.12, "RPBE": 5.28, "range": "2.16 eV, 57% of their mean size (0.52 eV without RPBE)", "signs": "agree"}, "desorption": {"about": "Whole, by detailed balance with an ideal gas, assuming that every collision sticks with no barrier, on 15 sites a nm². It may react sooner. The adsorbate's atoms vibrate harmonically on a rigid slab, with imaginary modes and those under 50 cm⁻¹ raised to that, which understates the entropy of what is loosely bound.", "°C": [200, 300, 400], "rev-vdW-DF2_zero_point_change_on_adsorbing_eV": 0.01, "free_energy_of_adsorption_at_10_Pa_eV": {"rev-vdW-DF2": [-0.72, -0.41, -0.11], "r²SCAN+rVV10": [-0.96, -0.66, -0.35], "optB88-vdW": [-0.71, -0.4, -0.1]}, "log10_rate_constant_per_s": {"rev-vdW-DF2": [-3.7, 0.3, 3.1], "r²SCAN+rVV10": [-6.3, -1.9, 1.2], "optB88-vdW": [-3.6, 0.4, 3.1], "range": [2.7, 2.3, 1.9]}, "unbound_at_this_structure_or_too_weakly_bound_for_a_rate_in": ["RPBE"]}, "in_rev-vdW-DF2": {"bonded": "C to 1 Co (×2); O to 1 Si", "bonds_to_the_slab_Å": {"C5–Co(s)": [2.05], "C7–Co(s)": [2.15], "O14–Si(s)": [1.79]}, "own_bonds_Å": {"C1–C5": 1.51, "C5–C7": 1.44, "C7–C9": 1.41, "C9–C10": 1.47, "C9–O14": 1.33}, "bader_charge_e": -0.71, "bader_charges_e": {"C1": 0.02, "C5": -0.11, "C7": -0.1, "C9": 0.62, "C10": 0.0, "O14": -1.31}, "work_function_eV": {"clean": 4.79, "with_it": 4.17}, "d_band_centre_of_the_bonded_atoms_when_clean_eV": -1.05, "largest_move_of_a_slab_atom_Å": 0.22, "wavenumbers_cm-1": "77 96 106 150 203 209 220 250 292 314 386 420 463 524 610 843 871 919 931 962 980 1011 1075 1175 1190 1289 1304 1310 1348 1368 1409 1415 1428 1474 2484 2893 2940 2990 2993 3013 3045 3064", "poses_and_their_eV_above_it_on_the_structures_mesh": [["C to 1 Co (×2); O to 1 Si", 0.0], ["C to 1 Si; C to 1 Co; C to 1 Co and 1 Si; O to 1 Si", 0.16], ["C to 1 Co (×3); O to 1 Si", 0.22], ["C to 1 Co (×4); H to 1 Co; O to 1 Si", 0.32]], "structure_Å": "C1 0.00 0.00 2.62; H2 0.61 0.82 2.20; H3 0.56 -0.94 2.49; H4 -0.11 0.20 3.70; C5 -1.36 -0.07 1.98; H6 -1.92 0.87 2.04; C7 -2.14 -1.25 2.21; H8 -1.64 -2.13 2.63; C9 -3.55 -1.27 2.28; C10 -4.29 -2.44 2.79; H11 -3.68 -3.10 3.42; H12 -4.63 -3.04 1.88; H13 -5.22 -2.14 3.29; O14 -4.29 -0.28 1.80; Co(s) -1.70 -0.89 0.13; Si(s) -3.97 0.20 0.11"}, "run_times": ["a search for a fragment's poses with the learned potential PET-MAD (110 atoms): 1,145 s on 16 vCPUs (AMD EPYC).", "relaxations with a learned potential, and not DFT (110 atoms): 28 s on one shared H100.", "rev-vdW-DF2 relaxation of a slab, 6 runs (96 to 110 atoms): 26 to 203 s each on 16 vCPUs (AMD EPYC).", "rev-vdW-DF2 single point on a slab, with a search for lower electronic states, 3 runs (96 to 110 atoms): 18 to 859 s each on 16 vCPUs (AMD EPYC).", "r²SCAN+rVV10 single point on a slab, with a search for lower electronic states, 2 runs (96 to 110 atoms): 173 to 286 s each on 16 vCPUs (AMD EPYC).", "optB88-vdW single point on a slab, with a search for lower electronic states, 2 runs (96 to 110 atoms): 42 to 83 s each on 16 vCPUs (AMD EPYC).", "RPBE single point on a slab, with a search for lower electronic states, 2 runs (96 to 110 atoms): 36 to 66 s each on 16 vCPUs (AMD EPYC).", "rev-vdW-DF2 force constants of an adsorbate by finite differences in the DFT code, 3 runs (110 atoms): 620 to 893 s each on 16 vCPUs (AMD EPYC)."]}